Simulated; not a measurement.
{"formula": "Sc2(SeO3)3·3H2O", "space_group": "R3c", "property": "second-order optical susceptibility", "method": {"name": "r²SCAN perturbation theory to third order, for the electrons at low frequency with the ions held", "program": "The DFT code, with our own scripts for the figures over directions", "known_error": "In our tests on 17 crystals with gaps over 1.5 eV in r²SCAN, a main entry was typically 15% from the one measured with infrared light and at worst 3 times it, in NaNO₂, and small entries were far rougher."}, "notes": ["The response has local fields but no excitons, and keeps r²SCAN's own gap, which is about 5.1 eV on its k-mesh, though a mesh can miss the band edges.", "d is half of χ⁽²⁾, in Voigt's notation with x along a and z along c. Symmetry, and Kleinman's at low frequency, gives the entries that aren't listed, and all change sign in the inverted crystal.", "A powder's d is Kurtz and Perry's root mean square over orientations, which ignores phase matching. The largest d is a size, without its sign.", "Miller's ratio is the powder's d over the cube of the mean linear susceptibility.", "The groups that contain hydrogen are held in one orientation here. In a real crystal such groups often turn or are disordered, which can average their share of the effect away.", "The remaining notes are on the crystal's structure and ground state.", "The gap in r²SCAN is typically 20 to 30% too narrow, by our tests."], "values": {"powder_d_pm_per_V": 1.25, "largest_d_with_pump_and_harmonic_polarised_alike_pm_per_V": 2.89, "light_polarised_for_that_d": "along c", "d_pm_per_V": {"d33": -2.89, "d31": 0.78, "d22": -0.2}, "refractive_indices_for_light_polarised": {"across c": 1.712, "along c": 1.757}, "miller_ratio_pm_per_V": 0.16}, "structure": {"cell": {"a": 9.664, "c": 20.813}, "sites": [["Sc", "6a", 0, 0, 0], ["Sc", "6a", 0, 0, 0.2358], ["H", "18b", 0.0307, 0.4457, 0.1075], ["H", "18b", 0.1199, 0.2038, 0.3912], ["Se", "18b", 0.1636, 0.3871, 0.2835], ["O", "18b", 0.0641, 0.1955, 0.4311], ["O", "18b", 0.05, 0.2058, 0.7898], ["O", "18b", 0.1845, 0.4694, 0.7187], ["O", "18b", 0.182, 0.4759, 0.8446]], "relaxed_in": "r²SCAN", "starting_structure": "a measured one from the Crystallography Open Database"}, "ground_state": {"method": "r²SCAN", "program": "dft", "energy_above_hull_meV_per_atom": 0, "magnetic_order": "none"}, "run_times": {"this_property": ["r²SCAN DFPT Raman tensors and χ⁽²⁾ with their ground state (46 atoms, 2×2×2 k-mesh, further k-points of its own for the field's response): 1.8 min on 16 vCPUs (Intel Xeon)."]}}